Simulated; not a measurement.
{"material": "amorphous Mg₂P₂O₇ on Si", "family": "amorphous insulators on silicon, germanium and other cubic channels", "design": {"channel": "Si", "host": "P", "guest": "Mg", "share": 0.5, "nitrogen": 0}, "what": "one periodic stack of amorphous Mg₂P₂O₇ and Si(001), with two interfaces", "formula": "Mg24O100P24Si88", "method": "A stack is periodic, with two abrupt interfaces on Si(001), and has no native oxide, interlayer, hydrogen or fixed charge. The insulator has just enough extra anions to take the electrons of the faces' cut bonds. The insulator was melted and quenched between the faces by the learned potential PET-MAD, with every mass set to 25 u, under restraints that keep the channel whole, its back bonds free of anions, the anions apart and the film unpolarised. Then r²SCAN relaxed it for up to about eight steps at one k-point, with the channel's inner planes held, and lined up the two sides by the potentials at their atoms. The insulator's edges are medians over 6 cells of the glass alone, which PET-MAD quenched and r²SCAN relaxed. They are from PBE0 with 1/ε∞ of exact exchange, in one snapshot of PET-MAD's zero-point and 300 K vibrations. The channel's edges are HSE06's at r²SCAN's lattice, with the valence edge raised as spin–orbit coupling raises r²SCAN's. The code is our DFT code, but for the channel's lattice and spin–orbit shift and the glass's ε∞, which are VASP's.", "check_against_measurements": {"summary": "This method failed its check, against internal photoemission from one group on 12 channels and photoemission from seven groups on silicon. Between channels, a change in the insulator's conduction edge over the channel's valence edge was 0.68 eV off (root mean square), where 0.5 was allowed and predicting no change gives 0.70. A change of insulator was 0.69 eV off for electrons, against 0.64, and 0.87 for holes, against 0.92. Without silica, both were about twice as far off as predicting no change. Against internal photoemission, the conduction edges of insulators other than silica lay 0.5 eV too low on silicon, on average, and 0.5 eV too high on germanium. Barriers for holes were 0.7 eV too high on average, and Al₂O₃'s and HfO₂'s on silicon 0.9 to 2.3 eV too high. Nine of the alloy channels weren't compared, SiGe among them. The channel's gap, which the barrier for electrons subtracts, is unchecked, as are the density, the permittivity and the bonds.", "properties": {}}, "caveats": ["The potential feels no long-range field, and it sets where the ions near the interface end up, and so the interface's dipole. Melting eight pairs again in r²SCAN moved their mean barriers by up to 0.7 eV, and the standard errors leave that out.", "A stack has a gap if r²SCAN gives it over 0.3 eV at its one k-point. The others are averaged in, and the mean is unsound if they are the majority.", "By our own rule, a cell is partly crystallised if its cations' strongest Bragg peak is over half a perfect crystal's. Glassy ones have 0.15 to 0.4 of it, and some lie between.", "The hybrid's gaps of these glasses can miss those of real films by about 2 eV either way. Silica's is 9.9 eV against a measured 8.9 (Afanas'ev and Stesmans, 2000)."], "against_photoemission": "This very pair wasn't compared. In the check's MgO on Si, the insulator's conduction edge over the channel's valence edge is 0.80 eV below one group's measured value, and the barrier for holes is 0.31 eV above what follows from that group's gap of the insulator. This design may miss by another amount.", "this_stack": {"electron_barrier_ev": null, "hole_barrier_ev": null, "r2scan_gap_at_one_k_point_ev": 0.079}, "mean_of_all_stacks": {"electron_barrier_ev": null, "hole_barrier_ev": null, "percent_with_a_gap": 30.0}, "partly_crystallised": false, "strongest_bragg_peak_of_the_cations": 0.194, "mean_atom_of_the_channel_faces": {"bonds_to_insulator_anions": 2.125, "bonds_to_insulator_cations": 0.0, "bonds_along_the_face": 0.0, "share_with_under_four_bonds": 0.062}, "largest_force_left_ev_angstrom": 0.037, "quench_ps": 14.1, "structure_from_learned_potential": {"lattice_angstrom": [[10.88, 0.0, 0.0], [0.0, 10.88, 0.0], [0.0, 0.0, 33.082]], "sites_fractional": [["Si", 0.9717, 0.9767, 0.4166], ["Si", 0.2615, 0.2839, 0.4116], ["Si", 0.0313, 0.5266, 0.4082], ["Si", 0.2297, 0.7384, 0.4069], ["Si", 0.5175, 0.0133, 0.411], ["Si", 0.7179, 0.2232, 0.4103], ["Si", 0.4761, 0.4797, 0.4076], ["Si", 0.7677, 0.7671, 0.4108], ["Si", 0.129, 0.3828, 0.3664], ["Si", 0.3677, 0.1261, 0.374], ["Si", 0.1145, 0.8807, 0.3706], ["Si", 0.3749, 0.6284, 0.3687], ["Si", 0.6209, 0.3711, 0.3694], ["Si", 0.873, 0.1218, 0.373], ["Si", 0.6267, 0.8755, 0.3699], ["Si", 0.8763, 0.6252, 0.3707], ["Si", 0.9983, 0.249, 0.3304], ["Si", 0.2475, 0.0013, 0.3306], ["Si", 0.9981, 0.7506, 0.3286], ["Si", 0.2539, 0.5036, 0.3265], ["Si", 0.4946, 0.2453, 0.3294], ["Si", 0.7516, 0.0013, 0.3289], ["Si", 0.5021, 0.7515, 0.3289], ["Si", 0.7498, 0.4991, 0.33], ["Si", 0.125, 0.125, 0.2878], ["Si", 0.375, 0.375, 0.2878], ["Si", 0.125, 0.625, 0.2878], ["Si", 0.375, 0.875, 0.2878], ["Si", 0.625, 0.125, 0.2878], ["Si", 0.875, 0.375, 0.2878], ["Si", 0.625, 0.625, 0.2878], ["Si", 0.875, 0.875, 0.2878], ["Si", 0.0, 0.0, 0.2467], ["Si", 0.25, 0.25, 0.2467], ["Si", 0.0, 0.5, 0.2467], ["Si", 0.25, 0.75, 0.2467], ["Si", 0.5, 0.0, 0.2467], ["Si", 0.75, 0.25, 0.2467], ["Si", 0.5, 0.5, 0.2467], ["Si", 0.75, 0.75, 0.2467], ["Si", 0.125, 0.375, 0.2055], ["Si", 0.375, 0.125, 0.2055], ["Si", 0.125, 0.875, 0.2055], ["Si", 0.375, 0.625, 0.2055], ["Si", 0.625, 0.375, 0.2055], ["Si", 0.875, 0.125, 0.2055], ["Si", 0.625, 0.875, 0.2055], ["Si", 0.875, 0.625, 0.2055], ["Si", 0.0, 0.25, 0.1644], ["Si", 0.25, 0.0, 0.1644], ["Si", 0.0, 0.75, 0.1644], ["Si", 0.25, 0.5, 0.1644], ["Si", 0.5, 0.25, 0.1644], ["Si", 0.75, 0.0, 0.1644], ["Si", 0.5, 0.75, 0.1644], ["Si", 0.75, 0.5, 0.1644], ["Si", 0.125, 0.125, 0.1233], ["Si", 0.375, 0.375, 0.1233], ["Si", 0.125, 0.625, 0.1233], ["Si", 0.375, 0.875, 0.1233], ["Si", 0.625, 0.125, 0.1233], ["Si", 0.875, 0.375, 0.1233], ["Si", 0.625, 0.625, 0.1233], ["Si", 0.875, 0.875, 0.1233], ["Si", 0.0024, 0.9967, 0.08], ["Si", 0.2502, 0.2447, 0.0815], ["Si", 0.0024, 0.4968, 0.0808], ["Si", 0.2533, 0.7542, 0.0792], ["Si", 0.5016, 0.997, 0.0819], ["Si", 0.7434, 0.2531, 0.0855], ["Si", 0.4963, 0.5037, 0.0839], ["Si", 0.7611, 0.7419, 0.0813], ["Si", 0.1145, 0.3572, 0.0404], ["Si", 0.3848, 0.1276, 0.0403], ["Si", 0.1377, 0.8857, 0.0334], ["Si", 0.3658, 0.6094, 0.04], ["Si", 0.6298, 0.3852, 0.0455], ["Si", 0.8527, 0.1178, 0.0468], ["Si", 0.6215, 0.8597, 0.0445], ["Si", 0.8865, 0.6197, 0.0353], ["Si", 0.9452, 0.2573, 0.0037], ["Si", 0.2728, 0.0382, 0.9862], ["Si", 0.0568, 0.7095, 0.9973], ["Si", 0.2414, 0.4696, 0.9966], ["Si", 0.4846, 0.2894, 0.0053], ["Si", 0.7478, 0.9759, 0.0039], ["Si", 0.5314, 0.7029, 0.0058], ["Si", 0.7488, 0.4886, 0.9968], ["O", 0.5044, 0.8872, 0.6647], ["O", 0.0389, 0.7757, 0.9495], ["O", 0.3084, 0.1081, 0.6872], ["O", 0.1487, 0.793, 0.7616], ["O", 0.9616, 0.0099, 0.9009], ["O", 0.1522, 0.2623, 0.664], ["O", 0.2216, 0.616, 0.7195], ["P", 0.6432, 0.5952, 0.4758], ["O", 0.5409, 0.1747, 0.6292], ["O", 0.0295, 0.88, 0.8402], ["P", 0.753, 0.7462, 0.7622], ["O", 0.1513, 0.5978, 0.9865], ["O", 0.6533, 0.8028, 0.7358], ["O", 0.0465, 0.7398, 0.6578], ["Mg", 0.1748, 0.472, 0.7618], ["Mg", 0.8885, 0.4914, 0.7456], ["Mg", 0.1607, 0.7789, 0.8187], ["O", 0.4908, 0.7581, 0.961], ["P", 0.315, 0.0116, 0.8146], ["O", 0.8585, 0.9017, 0.9845], ["O", 0.6569, 0.0304, 0.967], ["O", 0.3294, 0.906, 0.6156], ["O", 0.3278, 0.2577, 0.912], ["O", 0.4767, 0.9346, 0.4518], ["P", 0.63, 0.1417, 0.9385], ["Mg", 0.4553, 0.6762, 0.5507], ["O", 0.2884, 0.99, 0.4903], ["P", 0.2252, 0.4853, 0.5856], ["P", 0.2531, 0.7462, 0.7355], ["Mg", 0.9907, 0.3244, 0.6823], ["O", 0.9924, 0.2725, 0.5903], ["O", 0.5984, 0.6243, 0.5166], ["O", 0.7186, 0.1385, 0.5815], ["O", 0.559, 0.1101, 0.7157], ["O", 0.0005, 0.4672, 0.8585], ["O", 0.5982, 0.6229, 0.9101], ["O", 0.4024, 0.0751, 0.8456], ["O", 0.5273, 0.4012, 0.902], ["Mg", 0.0655, 0.1525, 0.7823], ["P", 0.4641, 0.8745, 0.62], ["O", 0.5525, 0.9715, 0.5949], ["O", 0.8324, 0.8567, 0.7804], ["Mg", 0.9204, 0.2038, 0.9071], ["O", 0.728, 0.4745, 0.8744], ["O", 0.3735, 0.3814, 0.4235], ["O", 0.7662, 0.2838, 0.4531], ["O", 0.4117, 0.8025, 0.511], ["O", 0.1973, 0.4007, 0.9494], ["O", 0.3175, 0.9698, 0.947], ["O", 0.6828, 0.6793, 0.7963], ["Mg", 0.1596, 0.1034, 0.4853], ["O", 0.2057, 0.1716, 0.9705], ["O", 0.8603, 0.3744, 0.9925], ["O", 0.8442, 0.662, 0.7426], ["O", 0.3798, 0.3871, 0.991], ["O", 0.963, 0.1645, 0.9659], ["P", 0.8055, 0.9879, 0.7999], ["O", 0.0803, 0.6684, 0.8835], ["O", 0.5594, 0.2344, 0.9659], ["O", 0.3748, 0.7404, 0.7585], ["O", 0.1556, 0.5876, 0.818], ["O", 0.7516, 0.4007, 0.7206], ["O", 0.477, 0.8037, 0.8886], ["P", 0.1678, 0.14, 0.6855], ["O", 0.9874, 0.4576, 0.4471], ["O", 0.2325, 0.3336, 0.5901], ["O", 0.8893, 0.7915, 0.8929], ["O", 0.4975, 0.7525, 0.6012], ["O", 0.2733, 0.8376, 0.6998], ["P", 0.7667, 0.3605, 0.4928], ["O", 0.5402, 0.1003, 0.906], ["P", 0.1036, 0.3104, 0.5674], ["Mg", 0.8001, 0.2979, 0.571], ["Mg", 0.912, 0.0489, 0.6482], ["O", 0.5388, 0.5408, 0.4492], ["O", 0.3272, 0.5415, 0.5619], ["Mg", 0.0968, 0.5703, 0.6782], ["O", 0.6989, 0.7054, 0.4521], ["O", 0.8973, 0.2633, 0.8508], ["O", 0.7521, 0.4992, 0.4755], ["Mg", 0.4014, 0.9678, 0.7136], ["P", 0.9492, 0.3675, 0.8271], ["O", 0.6175, 0.1188, 0.4244], ["P", 0.9332, 0.9129, 0.8696], ["P", 0.2044, 0.2627, 0.9331], ["O", 0.1123, 0.148, 0.7274], ["O", 0.1324, 0.6332, 0.4212], ["O", 0.5188, 0.5019, 0.8035], ["O", 0.0269, 0.0333, 0.4563], ["P", 0.4761, 0.7004, 0.918], ["O", 0.8696, 0.2004, 0.675], ["O", 0.643, 0.6099, 0.9974], ["O", 0.8527, 0.4389, 0.8016], ["O", 0.3611, 0.3815, 0.8438], ["O", 0.3879, 0.0095, 0.7737], ["Mg", 0.6944, 0.5125, 0.82], ["Mg", 0.3454, 0.4457, 0.9001], ["O", 0.5737, 0.3535, 0.6795], ["O", 0.368, 0.6142, 0.9168], ["P", 0.976, 0.6946, 0.9156], ["Mg", 0.4543, 0.212, 0.6783], ["Mg", 0.5179, 0.6471, 0.7653], ["O", 0.1894, 0.5418, 0.6246], ["O", 0.1042, 0.4573, 0.5557], ["Mg", 0.0549, 0.3459, 0.483], ["O", 0.6696, 0.3331, 0.5228], ["O", 0.1011, 0.0353, 0.6613], ["Mg", 0.6721, 0.8981, 0.686], ["Mg", 0.41, 0.9666, 0.8954], ["O", 0.9056, 0.0717, 0.7872], ["O", 0.0553, 0.3328, 0.7989], ["O", 0.1249, 0.2385, 0.5285], ["O", 0.1855, 0.2512, 0.4519], ["P", 0.3656, 0.8828, 0.478], ["P", 0.6454, 0.461, 0.6973], ["O", 0.8668, 0.8692, 0.4266], ["O", 0.8127, 0.9561, 0.8475], ["O", 0.677, 0.0276, 0.7934], ["O", 0.2955, 0.8847, 0.8334], ["O", 0.5704, 0.553, 0.7193], ["P", 0.9212, 0.7901, 0.6433], ["O", 0.9096, 0.5895, 0.9314], ["O", 0.7436, 0.1958, 0.9209], ["O", 0.0992, 0.2422, 0.9051], ["O", 0.7021, 0.4527, 0.949], ["O", 0.34, 0.4, 0.7681], ["O", 0.9443, 0.8926, 0.6134], ["O", 0.8403, 0.8374, 0.6771], ["O", 0.892, 0.3429, 0.5124], ["Mg", 0.9878, 0.986, 0.9591], ["O", 0.9368, 0.4882, 0.6536], ["Mg", 0.1826, 0.8766, 0.6502], ["P", 0.6325, 0.084, 0.6126], ["Mg", 0.5358, 0.1168, 0.7746], ["O", 0.8482, 0.6764, 0.6213], ["P", 0.6399, 0.481, 0.909], ["P", 0.1327, 0.5349, 0.8612], ["P", 0.4292, 0.3898, 0.8032], ["Mg", 0.4568, 0.2318, 0.8691], ["O", 0.0426, 0.4507, 0.7222], ["O", 0.2929, 0.7992, 0.4473], ["O", 0.7138, 0.0299, 0.6471], ["O", 0.7084, 0.5403, 0.6609], ["O", 0.198, 0.0834, 0.8103], ["O", 0.7898, 0.4648, 0.5947], ["Mg", 0.7039, 0.2045, 0.6928], ["O", 0.5119, 0.273, 0.8028], ["P", 0.8243, 0.5349, 0.6317]]}, "structure_after_r2scan": {"lattice_angstrom": [[10.88, 0.0, 0.0], [0.0, 10.88, 0.0], [0.0, 0.0, 33.082]], "sites_fractional": [["Si", 0.9714, 0.9745, 0.4162], ["Si", 0.2647, 0.2812, 0.4104], ["Si", 0.0318, 0.5238, 0.4084], ["Si", 0.2278, 0.735, 0.4068], ["Si", 0.5174, 0.0098, 0.4103], ["Si", 0.7161, 0.2178, 0.4094], ["Si", 0.4758, 0.4772, 0.4075], ["Si", 0.7697, 0.7647, 0.4112], ["Si", 0.1297, 0.3808, 0.3664], ["Si", 0.3687, 0.1234, 0.3734], ["Si", 0.1145, 0.8784, 0.3706], ["Si", 0.3749, 0.6269, 0.369], ["Si", 0.6215, 0.3698, 0.3696], ["Si", 0.8728, 0.1196, 0.3727], ["Si", 0.6275, 0.8721, 0.37], ["Si", 0.8769, 0.6232, 0.3709], ["Si", 0.9981, 0.2484, 0.3302], ["Si", 0.2467, 0.9996, 0.3302], ["Si", 0.9975, 0.7495, 0.3285], ["Si", 0.2533, 0.5029, 0.3266], ["Si", 0.4948, 0.2448, 0.3292], ["Si", 0.7509, 0.9996, 0.3288], ["Si", 0.5015, 0.7502, 0.3288], ["Si", 0.7497, 0.4987, 0.3299], ["Si", 0.125, 0.125, 0.2878], ["Si", 0.375, 0.375, 0.2878], ["Si", 0.125, 0.625, 0.2878], ["Si", 0.375, 0.875, 0.2878], ["Si", 0.625, 0.125, 0.2878], ["Si", 0.875, 0.375, 0.2878], ["Si", 0.625, 0.625, 0.2878], ["Si", 0.875, 0.875, 0.2878], ["Si", 0.0, 0.0, 0.2467], ["Si", 0.25, 0.25, 0.2467], ["Si", 0.0, 0.5, 0.2467], ["Si", 0.25, 0.75, 0.2467], ["Si", 0.5, 0.0, 0.2467], ["Si", 0.75, 0.25, 0.2467], ["Si", 0.5, 0.5, 0.2467], ["Si", 0.75, 0.75, 0.2467], ["Si", 0.125, 0.375, 0.2055], ["Si", 0.375, 0.125, 0.2055], ["Si", 0.125, 0.875, 0.2055], ["Si", 0.375, 0.625, 0.2055], ["Si", 0.625, 0.375, 0.2055], ["Si", 0.875, 0.125, 0.2055], ["Si", 0.625, 0.875, 0.2055], ["Si", 0.875, 0.625, 0.2055], ["Si", 0.0, 0.25, 0.1644], ["Si", 0.25, 0.0, 0.1644], ["Si", 0.0, 0.75, 0.1644], ["Si", 0.25, 0.5, 0.1644], ["Si", 0.5, 0.25, 0.1644], ["Si", 0.75, 0.0, 0.1644], ["Si", 0.5, 0.75, 0.1644], ["Si", 0.75, 0.5, 0.1644], ["Si", 0.125, 0.125, 0.1233], ["Si", 0.375, 0.375, 0.1233], ["Si", 0.125, 0.625, 0.1233], ["Si", 0.375, 0.875, 0.1233], ["Si", 0.625, 0.125, 0.1233], ["Si", 0.875, 0.375, 0.1233], ["Si", 0.625, 0.625, 0.1233], ["Si", 0.875, 0.875, 0.1233], ["Si", 0.0008, 0.9986, 0.0803], ["Si", 0.2505, 0.2453, 0.0813], ["Si", 0.0005, 0.4993, 0.0809], ["Si", 0.25, 0.758, 0.0795], ["Si", 0.501, 0.9982, 0.0818], ["Si", 0.7439, 0.254, 0.0854], ["Si", 0.4961, 0.5041, 0.0844], ["Si", 0.7595, 0.7437, 0.0811], ["Si", 0.1154, 0.361, 0.0416], ["Si", 0.3864, 0.1305, 0.0396], ["Si", 0.1371, 0.8927, 0.0335], ["Si", 0.366, 0.6148, 0.0421], ["Si", 0.6311, 0.3879, 0.0463], ["Si", 0.853, 0.1191, 0.0466], ["Si", 0.622, 0.8633, 0.0442], ["Si", 0.8859, 0.6242, 0.0355], ["Si", 0.9488, 0.2609, 0.0042], ["Si", 0.275, 0.0509, 0.984], ["Si", 0.0568, 0.7164, 0.9982], ["Si", 0.2421, 0.4757, 0.9979], ["Si", 0.4854, 0.2954, 0.006], ["Si", 0.746, 0.9817, 0.003], ["Si", 0.5296, 0.7055, 0.0068], ["Si", 0.75, 0.4921, 0.9969], ["O", 0.511, 0.8806, 0.6614], ["O", 0.043, 0.7811, 0.95], ["O", 0.3126, 0.1279, 0.6822], ["O", 0.1687, 0.8052, 0.7601], ["O", 0.9726, 0.0173, 0.9011], ["O", 0.1457, 0.2785, 0.663], ["O", 0.2319, 0.634, 0.7144], ["P", 0.6461, 0.5886, 0.4752], ["O", 0.5677, 0.1711, 0.6289], ["O", 0.0393, 0.8901, 0.8396], ["P", 0.769, 0.7605, 0.7627], ["O", 0.1549, 0.6064, 0.9896], ["O", 0.6708, 0.8087, 0.7337], ["O", 0.0633, 0.7432, 0.6486], ["Mg", 0.1902, 0.4973, 0.7572], ["Mg", 0.9052, 0.5089, 0.7462], ["Mg", 0.1738, 0.7952, 0.817], ["O", 0.4814, 0.7607, 0.9631], ["P", 0.3251, 0.0265, 0.8128], ["O", 0.8552, 0.9091, 0.9821], ["O", 0.6474, 0.0394, 0.969], ["O", 0.337, 0.9133, 0.6122], ["O", 0.3277, 0.2833, 0.9096], ["O", 0.4761, 0.9293, 0.4507], ["P", 0.6301, 0.1509, 0.9395], ["Mg", 0.4558, 0.6644, 0.548], ["O", 0.2938, 0.9838, 0.4924], ["P", 0.2322, 0.4697, 0.584], ["P", 0.2671, 0.7626, 0.731], ["Mg", 0.9816, 0.3364, 0.682], ["O", 0.0009, 0.245, 0.5881], ["O", 0.604, 0.6152, 0.5166], ["O", 0.7414, 0.1196, 0.5813], ["O", 0.5547, 0.1203, 0.7124], ["O", 0.0063, 0.4809, 0.8555], ["O", 0.6046, 0.6368, 0.9142], ["O", 0.4087, 0.0958, 0.8436], ["O", 0.5298, 0.4177, 0.903], ["Mg", 0.0749, 0.1616, 0.7786], ["P", 0.4684, 0.8718, 0.6169], ["O", 0.5621, 0.9674, 0.5927], ["O", 0.84, 0.8768, 0.78], ["Mg", 0.9243, 0.2097, 0.9075], ["O", 0.7282, 0.4928, 0.8739], ["O", 0.3741, 0.3793, 0.4242], ["O", 0.7702, 0.2736, 0.4522], ["O", 0.4148, 0.7913, 0.5086], ["O", 0.1974, 0.4161, 0.9512], ["O", 0.3157, 0.9833, 0.9441], ["O", 0.6949, 0.6942, 0.7957], ["Mg", 0.1655, 0.0958, 0.4837], ["O", 0.2174, 0.1896, 0.9698], ["O", 0.8617, 0.3773, 0.9943], ["O", 0.8689, 0.6804, 0.7465], ["O", 0.3806, 0.3951, 0.9934], ["O", 0.9708, 0.1674, 0.9671], ["P", 0.8123, 0.0059, 0.8001], ["O", 0.0887, 0.6742, 0.8839], ["O", 0.561, 0.248, 0.9659], ["O", 0.3938, 0.7545, 0.7509], ["O", 0.1628, 0.6038, 0.8163], ["O", 0.7842, 0.4248, 0.7134], ["O", 0.4968, 0.8251, 0.8918], ["P", 0.1702, 0.1531, 0.6812], ["O", 0.9874, 0.453, 0.4471], ["O", 0.2403, 0.3171, 0.5872], ["O", 0.8985, 0.8005, 0.8919], ["O", 0.4956, 0.7491, 0.5977], ["O", 0.2781, 0.8589, 0.6965], ["P", 0.7681, 0.3505, 0.4916], ["O", 0.5411, 0.1153, 0.9061], ["P", 0.1088, 0.295, 0.5657], ["Mg", 0.8087, 0.2848, 0.568], ["Mg", 0.9285, 0.0728, 0.6348], ["O", 0.5385, 0.5401, 0.4488], ["O", 0.3294, 0.5256, 0.5581], ["Mg", 0.1101, 0.5735, 0.6733], ["O", 0.7046, 0.699, 0.4525], ["O", 0.896, 0.2791, 0.8529], ["O", 0.7507, 0.4881, 0.4741], ["Mg", 0.4113, 0.9872, 0.71], ["P", 0.9511, 0.3754, 0.8264], ["O", 0.6153, 0.1157, 0.4249], ["P", 0.9432, 0.9228, 0.869], ["P", 0.2076, 0.2817, 0.9328], ["O", 0.1155, 0.1459, 0.7232], ["O", 0.1315, 0.6307, 0.4222], ["O", 0.5304, 0.5179, 0.7971], ["O", 0.0271, 0.0325, 0.4559], ["P", 0.482, 0.7158, 0.9182], ["O", 0.8689, 0.2086, 0.6668], ["O", 0.6384, 0.6091, 0.9987], ["O", 0.8551, 0.4467, 0.8005], ["O", 0.3804, 0.3965, 0.8397], ["O", 0.3972, 0.0217, 0.7722], ["Mg", 0.7007, 0.5267, 0.8186], ["Mg", 0.349, 0.4663, 0.8938], ["O", 0.5989, 0.3583, 0.6767], ["O", 0.3732, 0.6336, 0.9109], ["P", 0.9821, 0.7013, 0.915], ["Mg", 0.463, 0.2274, 0.6743], ["Mg", 0.5381, 0.6604, 0.7571], ["O", 0.2101, 0.5258, 0.624], ["O", 0.103, 0.4436, 0.5584], ["Mg", 0.0521, 0.3309, 0.4795], ["O", 0.6728, 0.3197, 0.5219], ["O", 0.1098, 0.0503, 0.654], ["Mg", 0.6838, 0.862, 0.6778], ["Mg", 0.4115, 0.9803, 0.8923], ["O", 0.9126, 0.09, 0.788], ["O", 0.0547, 0.3352, 0.7984], ["O", 0.1285, 0.2311, 0.5255], ["O", 0.1879, 0.243, 0.4501], ["P", 0.367, 0.8769, 0.4774], ["P", 0.6721, 0.4709, 0.6904], ["O", 0.8674, 0.8671, 0.4273], ["O", 0.8227, 0.9696, 0.8476], ["O", 0.6835, 0.0453, 0.7943], ["O", 0.3097, 0.9007, 0.8338], ["O", 0.5962, 0.5656, 0.7113], ["P", 0.9328, 0.7831, 0.6353], ["O", 0.9138, 0.5971, 0.9307], ["O", 0.7492, 0.1987, 0.9242], ["O", 0.0992, 0.2595, 0.9065], ["O", 0.7103, 0.4608, 0.9485], ["O", 0.3482, 0.4153, 0.7644], ["O", 0.9444, 0.8983, 0.6101], ["O", 0.8442, 0.7932, 0.6698], ["O", 0.8939, 0.3328, 0.5111], ["Mg", 0.9934, 0.9878, 0.9594], ["O", 0.9536, 0.4918, 0.6478], ["Mg", 0.1889, 0.8886, 0.6461], ["P", 0.6485, 0.071, 0.6115], ["Mg", 0.545, 0.1299, 0.771], ["O", 0.8754, 0.6694, 0.608], ["P", 0.6438, 0.4956, 0.9094], ["P", 0.1384, 0.546, 0.8587], ["P", 0.4428, 0.4043, 0.798], ["Mg", 0.4624, 0.2492, 0.8689], ["O", 0.0543, 0.4647, 0.7203], ["O", 0.2871, 0.7998, 0.447], ["O", 0.7238, 0.0136, 0.6468], ["O", 0.7255, 0.5438, 0.6507], ["O", 0.2045, 0.0915, 0.808], ["O", 0.8125, 0.4544, 0.5877], ["Mg", 0.7029, 0.1885, 0.6829], ["O", 0.5251, 0.2892, 0.7964], ["P", 0.8449, 0.533, 0.6229]]}, "definitions": "The barrier for holes is the channel's valence edge less the insulator's, and that for electrons is the insulator's conduction edge less the channel's. By our own rule, the glass's valence edge passes over one filled level for every 20 anions, which in oxides usually puts it 0.2 to 0.7 eV under the highest, and with nitrogen can put it further. Its conduction edge passes over up to as many empty levels that are spread over fewer than ten atoms.", "notes_on_the_results": {"why_null": "Most of this design's stacks have no gap, so charge can cross their interfaces and pin the line-up. The mean barriers are left null, as are those of each stack with no gap."}, "run_times": ["r²SCAN and HSE06 on the channel's crystal in our DFT code (8 atoms): 26 s on 16 vCPUs (Intel Xeon).", "melt, quench and vibrations of the glass with PET-MAD, 6 runs (121 atoms): 3,923 to 8,839 s each on 4 vCPUs (AMD EPYC).", "r²SCAN relaxation of the glass in our DFT code, 6 runs (121 atoms): 111 to 966 s each on 16 vCPUs (AMD EPYC, Intel Xeon).", "levels of the glass in our DFT code, once with HSE06 and twice with dielectric-dependent PBE0, 6 runs (121 atoms): 343 to 695 s each on 16 vCPUs (AMD EPYC, Intel Xeon).", "melt and quench of the insulator on the channel with PET-MAD, 10 runs (236 atoms): 563 to 3,127 s each on 16 vCPUs (AMD EPYC, Intel Xeon).", "r²SCAN relaxation of the stack in our DFT code, 10 runs (236 atoms): 130 to 416 s each on 16 vCPUs (AMD EPYC, Intel Xeon)."]}